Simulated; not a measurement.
{"formula": "BaAu2GeSe2S2", "space_group": "C2", "property": "large polarons", "method": {"name": "r²SCAN+rVV10, by Fröhlich's model and Feynman's solution of it, from the band masses, the Born charges and the vibrations at Γ, with the response to a field in r²SCAN", "program": "dft", "known_error": "In our tests on six simple semiconductors and halides, the electrons' coupling lay within 20% of the value that follows from measurements in five (listed by Devreese, arXiv:cond-mat/0004497) and was half of it in CuCl (whose measured phonon we took from memory), and holes, edges of d or f bands and compounds of Pb, Bi or Po weren't tested."}, "notes": ["Spin–orbit coupling is left out. Where an edge is made of the levels of Au or Se, other than s levels, it can change that carrier's mass severalfold, and the other values change with the mass.", "Masses are in electron masses, at the polar phonons' energy from each band edge, and α is the Fröhlich coupling. The model leaves out short-range forces, which can trap a carrier whatever its α.", "Here k is in the reciprocal vectors of the cell that is given."], "caution": "Some of these results are doubtful; see the notes after them.", "structure": {"cell": {"a": 10.112, "b": 8.171, "c": 6.518, "beta": 129.05}, "sites": [["Ba", "2a", 0, 0, 0], ["Au", "2b", 0, 0.325, 0.5], ["Au", "2b", 0, 0.6818, 0.5], ["Ge", "2a", 0, 0.4899, 0], ["Se", "4c", 0.1812, 0.6623, 0.3743], ["S", "4c", 0.164, 0.3319, 0.96]], "relaxed_in": "r²SCAN+rVV10", "starting_structure": "a calculated one from the Open Quantum Materials Database"}, "values": {"electron_frohlich_coupling": null, "electron_polaron_binding_meV": null, "electron_polaron_mass_m_e": null, "hole_frohlich_coupling": null, "hole_polaron_binding_meV": null, "hole_polaron_mass_m_e": null, "mean_longitudinal_polar_phonon_meV": null}, "ground_state": {"method": "r²SCAN+rVV10", "program": "dft", "energy_above_hull_meV_per_atom": 30, "magnetic_order": "none"}, "notes_on_the_results": {"notes": ["A polar vibration is so soft that the coupling depends on small errors in the forces. The lowest polar one lies at 29 cm⁻¹, and its kinetic energy is 61% Ba, 21% Au and 11% Se. Adding (2.5 meV)² to the square of each vibration's energy changes the coupling by more than our limit of 8%.", "ε∞ is 6.79 and ε₀ is 12.6, and 1/ε∞ − 1/ε₀, as a mean over directions, is 0.0671. The longitudinal polar modes that screen most lie between 4 and 44 meV. One mean stands for them only roughly. Of all this, only ε∞ counts as a value.", "Electrons, at Γ: the conductivity mass is 0.30, and α uses ⟨√m⟩² = 0.31. Summed over the polar modes, α is 1.33, and with a mean phonon of 13 meV the length √(ħ/2mω) is 31.5 Å. The polaron is bound by 17.1 meV, and its mass is 0.39. None of these numbers for the electrons counts as a value, since they rest on that soft vibration, and since in r²SCAN+rVV10 another valley at the zone-boundary point k = (0, 1, 0), or a flat stretch of the band, lies within 0.05 eV of their edge, and the model leaves that out.", "Holes, at the zone-boundary point k = (0, 1, 0): the conductivity mass is 0.51, and α uses ⟨√m⟩² = 0.59. Summed over the polar modes, α is 1.84, and with a mean phonon of 12 meV the length √(ħ/2mω) is 22.8 Å. The polaron is bound by 23.3 meV, and its mass is 0.79. With the band's anisotropy, the coupling is taken to add to the polaron's mass as α = 2.24 would in a round band. By direction and band, the masses run from about 0.30 to 2.1 or more, so one mass stands for them only roughly. None of these numbers for the holes counts as a value, since they rest on that soft vibration.", "With so narrow a calculated gap, ε∞ and a light band's mass can be far off, and the polarons' values with them.", "The remaining notes are on the crystal's structure and ground state.", "At its size, the gap in r²SCAN+rVV10 is typically 20 to 40% too narrow, by our tests, and can be under half the real one."]}, "run_times": {"this_property": ["r²SCAN+rVV10 finite-difference Γ-point phonons with their ground state, 2 runs (8 atoms): 4.0 min (108 k-points) and 11 min (448 k-points) on 16 vCPUs (Intel Xeon).", "r²SCAN DFPT permittivity and Born charges with their ground state (8 atoms, 108 k-points, further k-points of its own for the field's response): 73 s on 16 vCPUs (Intel Xeon).", "r²SCAN+rVV10 single point with band energies, 2 runs (8 atoms, 108 k-points, bands at 105 k-points): 21 to 23 s each on 16 vCPUs (Intel Xeon).", "r²SCAN+rVV10 single point with band energies, 2 runs (8 atoms, 108 k-points, bands at 5 k-points): 23 to 27 s each on 4 vCPUs (Intel Xeon).", "Together these used 4.5 vCPU-hours."]}}